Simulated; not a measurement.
{"formula": "Cu2CdSnTe4", "space_group": "I-42m", "property": "self-trapping of a carrier as a small polaron", "of": {"carrier": "electron"}, "method": {"name": "r²SCAN+rVV10 supercell at one k-point, searched from several distortions in PBEsol, with the carrier's self-interaction avoided by taking its energy from an orbital of the distorted, neutral cell and its forces from a run with a twentieth of it", "program": "VASP 6.6.1, with our DFT code for the permittivities", "known_error": "In 34 cases in oxides and halides, of which only three were free holes, it agreed with measurement on whether a carrier traps itself."}, "notes": ["A starting distortion around a single atom was calculated for Sn, and for no other element.", "The values leave out spin–orbit coupling.", "The remaining notes are on the crystal's structure and ground state.", "r²SCAN+rVV10 puts Cu's and Ag's filled d levels too high, so such a compound's gap is typically 0.6 to 1.1 eV too narrow, and can close.", "With spin–orbit coupling a gap in r²SCAN+rVV10 is usually too narrow, so it needn't be nearer the real one than the gap without."], "structure": {"cell": {"a": 6.218, "c": 12.299}, "sites": [["Cu", "4d", 0, 0.5, 0.25], ["Cd", "2a", 0, 0, 0], ["Sn", "2b", 0, 0, 0.5], ["Te", "8i", 0.2479, 0.2479, 0.358]], "relaxed_in": "r²SCAN+rVV10", "starting_structure": "a calculated one from the Materials Project"}, "values": {"trapping_energy_eV": 0.0}, "ground_state": {"method": "r²SCAN+rVV10", "program": "our DFT code", "energy_above_hull_meV_per_atom": 12, "magnetic_order": "none"}, "notes_on_the_results": {"notes": ["The supercell has 48 atoms, and its images lie 11.6 Å apart. In that cell, at one mean-value k-point, away from Γ, VASP relaxed one starting distortion with PBEsol, in which it never bound the electron, and then that one with r²SCAN+rVV10. In r²SCAN+rVV10, at that k-point, the undistorted cell's lowest empty orbital is 62% on Te, 27% on Sn and 7% on Cu, counting only what lies within spheres about the atoms, which would miss much of it if it is s-like.", "No self-trapped electron was found. From the likeliest starting structure it spread too far to count as localised in both functionals, even when the forces that it exerts on the atoms were artificially increased. So the trapping energy is given as 0. A large polaron, wider than the cell, isn't ruled out."]}, "run_times": {"this_property": ["Our DFT code, r²SCAN single point, 2 runs (8 atoms): 9 s (36 k-points) and 13 s (144 k-points) on 4 vCPUs (AMD EPYC).", "Our DFT code, r²SCAN single point with band energies, 3 runs (8 atoms, 5×5×5 k-mesh): from 9 s (bands at 3 k-points) to 23 s (bands at 61 k-points) on 4 vCPUs (AMD EPYC), summing to 43 s.", "Our DFT code, r²SCAN DFPT permittivity and Born charges with their ground state (8 atoms, 32 k-points): 8.8 min on 4 vCPUs (AMD EPYC).", "Our DFT code, r²SCAN DFPT Γ-point phonons with their ground state (8 atoms, 32 k-points): 29 min on 4 vCPUs (AMD EPYC)."]}}